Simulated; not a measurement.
{"formula": "BaCaMg2Rh", "space_group": "P4/mmm", "property": "magnetic ground state among collinear orders", "method": {"name": "r²SCAN", "program": "dft", "known_error": "On metals with no moment on V to Ni or in an f shell in our tests, it told rightly whether a magnet has a net moment or is an antiferromagnet in 4 of 7, gave moments to 7 of 18 that have no magnetic order, and made weak magnets' moments several times too large. Its competing phases and elements may have used any of our builds. Put on one zero, their energies agreed within 0.13 meV per atom in nine of ten, but about one magnetic run in fifty ended in another state."}, "notes": ["The moments are spins alone, and a site's is that within a sphere whose radius is about 0.4 of its atom's shortest bond."], "caution": "Some of these results are doubtful; see the notes after them.", "structure": {"cell": {"a": 5.264, "c": 5.339}, "sites": [["Ba", "1a", 0, 0, 0], ["Ca", "1c", 0.5, 0.5, 0], ["Mg", "2e", 0, 0.5, 0.5], ["Rh", "1d", 0.5, 0.5, 0.5]], "relaxed_in": "r²SCAN", "starting_structure": "a calculated one from the Alexandria database"}, "values": {"magnetic_order": "antiferromagnetic", "kind_of_order_is_decided_in_this_method": true, "net_moment_μB_per_formula_unit": 0.0, "site_moments_μB": {"Ba": [0.09, -0.09]}, "list_of_orders": [{"order": "parallel spins", "energy_meV_per_magnetic_atom": -12.2}, {"order": "the ground state's order", "energy_meV_per_magnetic_atom": -11.4}, {"order": "no moments", "energy_meV_per_magnetic_atom": 0}]}, "ground_state": {"method": "r²SCAN", "program": "dft", "energy_above_hull_meV_per_atom": 65}, "notes_on_the_results": {"notes": ["By their coarse meshes of k-points, the list's energies can be several meV off.", "Spins are opposed in half of the Ba–Ba pairs at 5.26 Å and in none at 5.34 Å. The spins form alternating (100) layers, 5.3 Å apart. Only some starts reach its moments, and DFT often gives such a metal moments that the real one lacks, so this one's may not be real.", "This is the lowest state found from six collinear starts. The list's distances and energies, per Ba, are from rougher runs with fewer k-points, on the structure relaxed from parallel spins. With the two compared states relaxed and with the full k-points, this state lies 10.6 meV per Ba below parallel spins. Most of the moment lies outside the spheres of the atoms that count as magnetic, so these energies aren't couplings between those atoms' spins. The list leaves out further states, from −6.7 up."]}}